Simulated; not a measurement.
{"material": "amorphous SiO₂/largely crystalline HfO₂ with an oxide layer of 75% Lu and 25% Rb", "family": "dipole layers between amorphous silica and largely crystalline hafnia", "design": {"dopant": "Rb", "codopant": "Lu", "share": 75}, "added_cations_1e14_per_cm2": {"Lu": 5.44, "Rb": 1.81}, "method": "Learned potentials made this structure. NEP89 quenched the two films, and PET-MAD relaxed them, and then, with every mass set to 25 u, melted the middle of the stack at 5000 K, held it at 3200 K for 4.5 ps, cooled it to 1400 K in 9 ps and then to 100 K, and relaxed it. r²SCAN at 500 eV (PAW, Γ point, dipole correction) then relaxed it for up to 12 steps, towards 0.12 eV/Å. Atoms tagged 0 stayed where the potentials put them, and those tagged 2 moved as one body. The undoped stacks' and crystalline oxides' values were calculated beforehand in the DFT code, with the same PAW files. A threshold shift is the vacuum step of a blank, which is the same stack with a layer of HfO₂, less this stack's.", "check_against_measurements": "This method missed its check: for six elements, differences between mean shifts were 0.32 V off, where 0.25 was allowed and predicting no change gives 0.44. That supports a large change's direction, and not its size. The other quantities are unchecked. No measured shift was compared for Lu. No measured shift was compared for Rb.", "limits": "There is no silicon channel, gate metal or fixed charge, and the layer was put at the interface by hand. The potentials have no explicit long-range electrostatics. PET-MAD's energies favour large dipoles more than r²SCAN's do, so it probably exaggerates differences between layers. The slab's free faces can set its gap. The melt's height is fixed by an assumed volume for each oxide, which the added thickness mostly repeats.", "note": "This is one small glass. Its step scatters from glass to glass by 0.6 to 1.2 V, depending on the layer, so only the mean of many is a prediction. A state's shares are as the DFT code divides it among the atoms, and another division would give other shares.", "zero_of_the_shifts": "The blank only adds HfO₂ to HfO₂, which should shift nothing, yet its vacuum step lies 0.26 ± 0.05 V from that of the stack with no layer, for an unknown cause. So the zero of these shifts is unsure by about that much, and those from the blank were mostly more negative than the measured ones.", "threshold_shift_of_all_cells_V": {"mean": -0.663, "standard_error": 0.092, "cells": 127, "mean_from_the_stack_with_no_layer": -0.401}, "r2SCAN": {"vacuum_step_hafnia_less_silica_eV": -0.473, "slab_gap_eV": 3.932, "highest_filled_state_shares": {"O": 0.94, "Si": 0.0, "Hf": 0.03, "Lu": 0.02, "Rb": 0.0}, "lowest_empty_state_shares": {"O": 0.4, "Si": 0.01, "Hf": 0.58, "Lu": 0.02, "Rb": 0.0}, "threshold_shift_V": -0.892, "largest_force_left_eV_per_angstrom": 0.051, "dopants": {"Lu": {"effective_coordination_number": 5.16, "oxygen_bond_angstrom": 2.223, "share_of_its_oxygens_on_Si": 0.38, "share_of_its_oxygens_on_Hf": 0.71}, "Rb": {"effective_coordination_number": 7.41, "oxygen_bond_angstrom": 2.988, "share_of_its_oxygens_on_Si": 0.88, "share_of_its_oxygens_on_Hf": 0.29}}, "Si_O_Si_bridges": 42, "oxygens_on_one_Si": 12, "O_O_bonds": 0}, "structure_from_the_learned_potentials": {"cell_angstrom": [10.5, 10.5, 29.0], "elements": "O O O O O Si Si O Si Si Si Si O O O O O O Si O O O Si O Si Si O Si Si O O O O O O Si O O O O Si O O O O Si Si Si O O O Si Si Si O O O O O O O Si O O O Si O O Si Si O O Hf O O O Hf Hf O O O O Hf O O Hf O O Hf O Hf O O O Hf O O O O O Hf Hf O O O O O O O Hf O O O O O O O Hf Hf Hf Hf O O O O O Hf O O Hf Hf O O Hf Hf O O Hf Hf O Hf Hf O O Lu O Lu O O Rb Lu O Lu O O Lu Rb O Lu O O O", "tags": "000111011101001011000011101100111010001100010100101011000010011110001111122112112121112111222211122221122222211211121122211122222212112112111221111111111111111111", "positions_angstrom": [[0.65, 7.372, 8.57], [7.923, 1.244, 8.799], [8.606, 9.774, 5.786], [1.109, 3.875, 9.54], [3.324, 9.986, 10.586], [8.306, 6.401, 9.738], [7.054, 9.508, 6.229], [7.608, 5.765, 11.057], [7.937, 2.864, 9.192], [6.119, 6.462, 13.824], [3.577, 5.791, 7.161], [0.027, 9.643, 15.496], [9.646, 9.429, 8.094], [1.666, 3.479, 5.234], [8.997, 7.84, 10.072], [0.365, 2.667, 7.332], [2.108, 2.856, 13.06], [10.463, 4.481, 11.796], [6.63, 6.561, 6.964], [2.725, 1.775, 6.856], [2.504, 6.864, 6.562], [7.392, 6.573, 8.409], [2.8, 2.35, 11.71], [1.658, 1.306, 11.201], [6.731, 4.473, 11.626], [6.426, 0.661, 8.536], [5.601, 0.541, 9.912], [10.191, 4.153, 10.219], [10.016, 9.482, 6.526], [9.395, 3.806, 5.461], [9.254, 2.866, 10.151], [9.518, 5.376, 9.427], [0.964, 0.43, 15.64], [0.58, 0.2, 6.343], [5.489, 9.796, 12.303], [1.262, 1.297, 7.345], [8.175, 3.65, 7.774], [7.003, 2.709, 5.535], [6.909, 3.361, 12.758], [2.071, 5.879, 10.996], [0.353, 3.848, 6.186], [1.536, 0.612, 8.774], [5.041, 6.431, 7.253], [4.194, 1.542, 12.014], [3.737, 4.37, 6.415], [0.96, 5.726, 12.187], [5.783, 1.675, 5.844], [3.136, 2.977, 5.85], [6.164, 5.763, 15.317], [4.432, 2.27, 5.117], [3.605, 3.867, 14.875], [7.929, 3.869, 6.188], [2.43, 4.712, 9.924], [1.816, 0.021, 10.219], [6.676, 9.743, 7.802], [6.801, 7.912, 6.059], [5.627, 1.62, 7.479], [6.175, 0.134, 5.402], [7.496, 7.319, 13.621], [0.434, 5.36, 6.802], [0.163, 8.031, 6.109], [10.252, 8.519, 9.302], [0.701, 9.341, 10.374], [6.754, 3.579, 10.129], [5.047, 7.669, 14.208], [0.928, 6.899, 7.015], [2.892, 5.455, 8.592], [7.207, 5.324, 6.077], [4.731, 0.159, 11.22], [2.13, 3.958, 14.252], [3.292, 3.556, 10.708], [6.52, 9.21, 19.156], [6.812, 4.667, 16.949], [1.548, 0.107, 21.87], [10.293, 8.212, 23.88], [3.08, 6.383, 15.922], [1.449, 7.409, 16.633], [3.296, 1.524, 22.353], [10.235, 6.427, 20.262], [10.377, 1.617, 20.177], [6.797, 0.154, 23.825], [6.746, 4.28, 19.024], [10.294, 6.772, 22.356], [8.236, 6.293, 17.909], [6.793, 0.959, 14.708], [8.57, 5.343, 19.641], [5.044, 7.887, 22.066], [3.378, 9.238, 20.087], [1.452, 9.376, 19.844], [4.525, 0.496, 17.951], [5.045, 9.36, 23.455], [8.556, 5.359, 21.871], [3.295, 0.155, 23.826], [8.542, 7.885, 22.069], [1.83, 2.208, 19.35], [3.351, 1.5, 20.286], [9.965, 4.179, 18.742], [6.791, 8.213, 23.883], [5.045, 2.638, 22.063], [6.796, 5.403, 23.825], [5.045, 4.11, 23.454], [1.605, 5.801, 19.623], [8.167, 0.399, 17.798], [10.298, 5.404, 23.83], [3.295, 5.405, 23.828], [3.296, 8.215, 23.881], [8.556, 0.107, 21.871], [1.547, 5.357, 21.871], [10.297, 0.153, 23.828], [10.225, 4.564, 16.71], [10.278, 6.3, 15.775], [8.545, 2.636, 22.068], [3.409, 6.478, 20.237], [2.412, 2.412, 17.404], [9.648, 9.344, 19.62], [1.544, 7.885, 22.07], [6.295, 8.974, 16.227], [2.84, 0.511, 16.658], [3.294, 6.775, 22.355], [6.793, 6.774, 22.356], [1.545, 9.36, 23.456], [9.167, 9.556, 14.537], [6.78, 6.549, 20.259], [1.632, 0.275, 18.522], [5.05, 0.111, 21.87], [10.297, 2.963, 23.878], [8.546, 9.359, 23.455], [6.793, 2.964, 23.879], [1.548, 2.636, 22.066], [1.548, 4.109, 23.455], [8.652, 0.584, 19.719], [3.297, 2.963, 23.88], [5.705, 3.093, 16.476], [5.21, 5.518, 19.769], [6.794, 1.526, 22.355], [1.456, 5.471, 17.581], [2.755, 4.104, 19.332], [8.548, 4.109, 23.455], [5.034, 10.333, 19.776], [6.768, 1.216, 20.257], [4.692, 7.558, 16.256], [10.296, 1.522, 22.354], [5.046, 5.36, 21.869], [8.45, 3.912, 16.17], [6.691, 9.436, 14.088], [4.999, 5.928, 17.737], [3.313, 4.354, 16.993], [0.99, 3.704, 15.374], [1.502, 7.704, 18.695], [2.833, 8.265, 12.825], [5.352, 2.492, 14.324], [1.788, 5.376, 13.528], [6.294, 0.721, 16.788], [3.16, 8.839, 16.603], [10.188, 8.84, 16.885], [8.278, 8.586, 18.055], [9.34, 2.104, 13.767], [5.681, 5.52, 12.548], [9.588, 7.428, 14.096], [4.143, 0.972, 15.285], [0.966, 8.44, 14.813], [0.135, 7.05, 12.381]]}, "structure_after_r2SCAN": {"cell_angstrom": [10.5, 10.5, 29.0], "elements": "O O O O O Si Si O Si Si Si Si O O O O O O Si O O O Si O Si Si O Si Si O O O O O O Si O O O O Si O O O O Si Si Si O O O Si Si Si O O O O O O O Si O O O Si O O Si Si O O Hf O O O Hf Hf O O O O Hf O O Hf O O Hf O Hf O O O Hf O O O O O Hf Hf O O O O O O O Hf O O O O O O O Hf Hf Hf Hf O O O O O Hf O O Hf Hf O O Hf Hf O O Hf Hf O Hf Hf O O Lu O Lu O O Rb Lu O Lu O O Lu Rb O Lu O O O", "tags": "000111011101001011000011101100111010001100010100101011000010011110001111122112112121112111222211122221122222211211121122211122222212112112111221111111111111111111", "positions_angstrom": [[0.65, 7.372, 8.57], [7.923, 1.244, 8.799], [8.606, 9.774, 5.786], [1.111, 3.841, 9.532], [3.333, 9.97, 10.547], [8.341, 6.394, 9.712], [7.054, 9.508, 6.229], [7.672, 5.71, 11.009], [7.924, 2.865, 9.186], [6.18, 6.469, 13.685], [3.577, 5.791, 7.161], [0.088, 9.673, 15.334], [9.646, 9.429, 8.094], [1.666, 3.479, 5.234], [8.987, 7.846, 10.056], [0.365, 2.667, 7.332], [2.102, 2.929, 12.928], [10.466, 4.515, 11.768], [6.63, 6.561, 6.964], [2.725, 1.775, 6.856], [2.504, 6.864, 6.562], [7.392, 6.573, 8.409], [2.819, 2.329, 11.644], [1.664, 1.28, 11.19], [6.735, 4.462, 11.559], [6.426, 0.661, 8.536], [5.584, 0.567, 9.884], [10.194, 4.168, 10.201], [10.016, 9.482, 6.526], [9.395, 3.806, 5.461], [9.228, 2.9, 10.152], [9.563, 5.391, 9.371], [1.008, 0.465, 15.49], [0.58, 0.2, 6.343], [5.54, 9.773, 12.214], [1.262, 1.297, 7.345], [8.175, 3.65, 7.774], [7.003, 2.709, 5.535], [6.926, 3.359, 12.689], [2.14, 5.819, 10.974], [0.353, 3.848, 6.186], [1.536, 0.612, 8.774], [5.041, 6.431, 7.253], [4.202, 1.521, 11.982], [3.737, 4.37, 6.415], [0.996, 5.74, 12.131], [5.783, 1.675, 5.844], [3.136, 2.977, 5.85], [6.248, 5.737, 15.146], [4.432, 2.27, 5.117], [3.636, 3.874, 14.741], [7.929, 3.869, 6.188], [2.45, 4.657, 9.896], [1.821, 0.005, 10.212], [6.676, 9.743, 7.802], [6.801, 7.912, 6.059], [5.627, 1.62, 7.479], [6.175, 0.134, 5.402], [7.567, 7.3, 13.46], [0.434, 5.36, 6.802], [0.163, 8.031, 6.109], [10.254, 8.517, 9.303], [0.701, 9.338, 10.363], [6.712, 3.576, 10.072], [5.138, 7.686, 14.083], [0.928, 6.899, 7.015], [2.892, 5.455, 8.592], [7.207, 5.324, 6.077], [4.733, 0.147, 11.187], [2.15, 3.982, 14.157], [3.343, 3.48, 10.592], [6.601, 9.265, 18.913], [6.911, 4.668, 16.782], [1.675, 0.129, 21.67], [10.419, 8.235, 23.68], [3.197, 6.402, 15.786], [1.55, 7.431, 16.46], [3.422, 1.546, 22.153], [10.351, 6.442, 20.06], [10.501, 1.628, 19.989], [6.923, 0.176, 23.624], [6.857, 4.299, 18.855], [10.42, 6.794, 22.156], [8.406, 6.248, 17.704], [6.852, 0.967, 14.6], [8.704, 5.332, 19.476], [5.17, 7.909, 21.866], [3.488, 9.265, 19.903], [1.565, 9.403, 19.673], [4.61, 0.514, 17.742], [5.171, 9.382, 23.255], [8.682, 5.381, 21.67], [3.421, 0.177, 23.626], [8.668, 7.907, 21.868], [1.94, 2.232, 19.152], [3.474, 1.529, 20.082], [10.071, 4.141, 18.597], [6.917, 8.235, 23.682], [5.171, 2.66, 21.863], [6.923, 5.425, 23.625], [5.171, 4.132, 23.253], [1.734, 5.84, 19.44], [8.336, 0.411, 17.601], [10.424, 5.426, 23.63], [3.421, 5.427, 23.628], [3.422, 8.237, 23.68], [8.682, 0.129, 21.67], [1.674, 5.379, 21.671], [10.423, 0.175, 23.628], [10.285, 4.601, 16.579], [10.378, 6.307, 15.597], [8.672, 2.658, 21.868], [3.541, 6.508, 20.037], [2.526, 2.431, 17.22], [9.751, 9.357, 19.432], [1.671, 7.907, 21.869], [6.423, 8.975, 16.078], [2.915, 0.53, 16.467], [3.42, 6.797, 22.155], [6.919, 6.796, 22.156], [1.672, 9.382, 23.255], [9.221, 9.588, 14.375], [6.923, 6.585, 20.054], [1.738, 0.293, 18.346], [5.176, 0.133, 21.67], [10.423, 2.985, 23.677], [8.672, 9.381, 23.255], [6.92, 2.986, 23.679], [1.674, 2.658, 21.866], [1.674, 4.131, 23.255], [8.782, 0.607, 19.525], [3.424, 2.985, 23.679], [5.765, 3.109, 16.346], [5.347, 5.554, 19.588], [6.92, 1.548, 22.154], [1.542, 5.49, 17.408], [2.864, 4.131, 19.142], [8.675, 4.131, 23.254], [5.12, 10.376, 19.582], [6.892, 1.243, 20.044], [4.785, 7.59, 16.122], [10.423, 1.544, 22.153], [5.172, 5.382, 21.669], [8.534, 3.896, 16.008], [6.814, 9.452, 13.969], [5.138, 5.965, 17.562], [3.443, 4.376, 16.857], [1.0, 3.687, 15.247], [1.615, 7.734, 18.513], [2.925, 8.201, 12.724], [5.394, 2.485, 14.215], [1.802, 5.428, 13.491], [6.442, 0.725, 16.688], [3.24, 8.858, 16.433], [10.252, 8.841, 16.704], [8.374, 8.574, 17.881], [9.394, 2.122, 13.684], [5.691, 5.534, 12.416], [9.657, 7.447, 13.971], [4.14, 0.971, 15.04], [1.036, 8.478, 14.651], [0.202, 7.09, 12.238]]}, "run_times": ["melt and quench of 2 cells with the learned potential PET-MAD, 64 runs (162 atoms): 2,003 to 5,338 s each on 4 vCPUs (AMD EPYC, Intel Xeon).", "r²SCAN relaxation, 128 runs (162 atoms): 145 to 901 s each on 16 vCPUs (AMD EPYC, Intel Xeon).", "HSE06 single point, 4 runs (162 atoms): 586 to 920 s each on 16 vCPUs (AMD EPYC, Intel Xeon)."]}